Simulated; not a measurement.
{"film": "amorphous In–Ga–Zn oxide (In:Ga:Zn = 3:1:1)", "defect": "one Cl in place of an O", "series": "Cl atoms in place of O in amorphous In–Ga–Zn oxide (In:Ga:Zn = 3:1:1), from site to site", "method": "Plane-wave PAW DFT in our DFT code, at the one k-point (¼, ¼, ¼) and at the film's own fixed lattice. r²SCAN found the structures, with the middle of a smooth cutoff at 330 eV in the searches and then at 540 eV. HSE06, DD-PBE0 and HISS are single points at those structures, at 510 eV. DD-PBE0 has 1/ε∞ = 0.26 of exact exchange, by the film's calculated ε∞, and HISS is a double range-separated hybrid. An even number of electrons was relaxed without spin, and then tested for a lower magnetic state in r²SCAN, but not in the hybrids. \"HSE06, relaxed\" is no single point, but has each structure converged again in HSE06. At each charge DFT relaxed starting structures about the site. Where a first round of those gave a form of the wanted sort, with an even number of electrons, a learned potential proposed more. The lowest form of that sort was taken, which needn't be the lowest in the cell. Where hops were searched, it then settled, step by step, into any lower minimum that it reaches with its charge kept, either over less than 0.2 eV or, if that minimum is no hop away, by a way no higher than its lowest hop. The film wasn't annealed about it. At +1 it's the ion Cl⁻ at the chosen O's site, or within 2.5 Å of it. At −1, r²SCAN searched for a form that traps two further electrons on metals, of which one lies within 4.2 Å of that site or of the ion. Where there is none, or the level (+1/−1) lies over the conduction edge, it's a shallow donor as far as this search shows, and any such trap is at most metastable. Its starts had the ion at or beside its site, so that form and level are for an ion that has had no time to diffuse away. Parting into a neutral vacancy and a distant ion is often lower, and is estimated apart, where both were calculated. That adds the vacancy's formation energy to that of the added ion that is its cell's lowest in r²SCAN, with no interaction or barrier. Charge 0 wasn't searched, since all three traps of one electron that we tested gave it to the band in a larger cell. A formation energy has the Fermi level at the same method's conduction edge, counts Cl from ½Cl₂ and O from ½O₂ at rest, and has Kumagai and Oba's correction for a charge's images. A level (q/q′) is the Fermi level at which those charges' lowest forms tie. Unless they say otherwise, levels are counted from the same method's conduction edge in the perfect cell, with its atoms at rest, so a positive one is in the band. The valence edge is that cell's highest filled level, and a level under it means that the holes would rather be in the band. Two charges' forms may lie at different places, and what is calculated from both then includes the energy of that move. The edges are from a 2×2×2 mesh through Γ. Electrons that spread over more than a quarter of the atoms are the band's, and give no value. Atoms' charges and spins, lengths and harmonic wavenumbers are r²SCAN's, the last with all but the defect's own atoms held. A free energy adds the ideal gases, those atoms' modes and an O₂'s spin states, less the chosen O's three modes for each O of the film that those atoms include or replace, and no other change in the film's vibrations or edges. To see whether the glass itself had relaxed, each of r²SCAN's forms was undone and relaxed, which can miss a gain. A form one hop away wasn't, and may include one. It's the end of a hop that was recorded, and others may end lower. In, Ga and Zn count as bonded to O, F or N within 2.65, 2.35 and 2.5 Å, and to Cl within 0.35 more. Two anions are bonded within 2.1 Å, or 2.3 with Cl. A metal's count of O leaves out an added O₂. Its bond to O is broken or made if it passes that length by 0.15 Å on both sides. Coordinates are in Å from the middle of the defect's anions, or from the O that has most of a lone hole, as are a form's distances to the chosen site and to other forms. The film's change leaves out any atom that is added or taken out, with its bonds.", "film's_making": "The film is modelled by 8 cubic, periodic and stoichiometric cells of 168 atoms, with no surface and no hydrogen of their own. A learned potential cooled each from a melt, at 10 K/ps from 1,900 to 700 K, at no pressure. r²SCAN relaxed the cells to zero pressure, though a cube keeps a shear stress of about 1 GPa, and aged them: it put a vacancy (neutral, and +2) or a proton at each O, or a hydride beside each metal atom, relaxed, undid that and relaxed again, and kept any form that was over 0.04 eV lower with no O–O or metal–metal bond. A wider search can still find lower ones. A sputtered or ALD film isn't made so, and its structure may differ.", "known_errors": "At 30 sites of ten such defects in three compositions, r²SCAN's search was repeated with up to twice the starts and other random shakes. Of their 55 forms, 51 kept their energy within 0.05 eV. The other four differed by 0.3 to 0.5 eV (20 to 35% of r²SCAN's mean gap), two each way, so a search can miss a lower form. The two that fell were among the five traps beside F or Cl, so the level (+1/−1) may well be too high, there by 0.15 eV. In cells four times as large, relaxed again in r²SCAN at the lower cutoff and with no new search, 55 formation energies moved by 0.13 eV, and 39 levels by 0.12 (root mean squares; both about 9% of that gap). Those of charged added O, of two holes and of two trapped electrons moved by up to 0.5. At the same structures, 16 r²SCAN levels differed in VASP by 0.04 eV, and 47 formation energies by 0.08 (root mean squares; 3 and 6% of that gap). At 15 sites this defect's formation energy at +1 was higher there, by 0.13 eV (9%) on average, for a reason that we haven't traced. From each method's conduction edge, 27 two-electron levels of added O, and of N, F or Cl in an O's place, lay on average 0.60 eV higher in r²SCAN than in the RPA with G₀W₀'s edge, and 0.42 higher in HSE06 (20 and 14% of G₀W₀'s gap). DD-PBE0's and HISS's differed from the RPA's by 2 and 4% of it (root mean squares).", "lab_check": "No energy or level of this defect in an amorphous film was compared with a measurement, so those and their trends with composition are unchecked. In crystals, the enthalpies of making ZnCl₂, GaCl₃ and InCl₃ from their metals' oxides and Cl₂, with O₂ given off, were compared with measured ones, at 298 K and with r²SCAN's harmonic modes. HSE06's were 0.06 eV off for each Cl (a root mean square; 25% of these small enthalpies), within our bar of 0.2 eV, r²SCAN's 28%, DD-PBE0's 24% and HISS's 9%. HSE06's changes between metals were off by 12% of the measured changes, within our bar of 50%. None has dispersion, which would lower these open crystals, so errors may cancel there. HSE06's gap of amorphous InGaZnO₄ is 21% under measured ones, and DD-PBE0's and HISS's are 8 to 9% over.", "cell": {"atoms": "In42 Ga14 Zn14 O98", "side_Å": 13.04, "film's_density_g/cm³": 6.27}, "site": "cell 6, site 84 (In4), an O that was chosen at random, apart from its cell's others", "that_O_in_the_perfect_film": {"its_metals_(and_how_many_O_each_has)": "In at 2.10 Å (5 O), In at 2.18 Å (6 O), In at 2.23 Å (5 O), In at 2.40 Å (6 O)", "Bader_charge_e": -1.29, "electron's_potential_energy_over_the_mean_at_O_eV": -0.18, "atoms_within_3.5_Å_of_it_xyz": "O 0.00 0.00 0.00; In -0.09 -0.99 1.85; In -1.66 1.29 -0.59; In 1.64 1.21 -0.89; In -0.14 -1.58 -1.79; O -1.33 0.15 -2.36; O 0.05 2.48 -1.47; O 1.42 -0.07 -2.54; O 1.37 -2.54 -0.71; O -1.82 0.29 2.53; O 1.99 -0.88 2.38; O -1.80 -2.21 1.63; O 2.83 1.70 0.65; O -1.54 2.96 0.83"}, "cell's_gap_eV": {"r²SCAN": 1.22, "HSE06": 2.29, "DD-PBE0": 3.08, "HISS": 3.23, "HSE06, relaxed": 2.36}, "calculated_static_permittivity_in_the_correction": 13.9, "charges": [{"charge": "+1", "starting_structures": "34", "it_is": "a chloride ion", "its_anions": [{"atom": "Cl", "its_metals_(and_how_many_O_each_has)": "In at 2.59 Å (5 O), In at 2.71 Å (4 O), In at 2.92 Å (6 O), In at 2.97 Å (5 O)", "Bader_charge_e": -0.66}], "from_the_chosen_site_Å": 0.58, "film's_change": {"furthest_move": "Zn by 1.99 Å", "move_over_0.5_Å": "1 Zn, 2 In and 3 O", "bonds_broken": "7 In–O, 1 Ga–O and 3 Zn–O", "bonds_made": "7 In–O, 2 Ga–O and 3 Zn–O"}, "atoms_within_3.5_Å_xyz": "Cl 0.00 0.00 0.00; In -1.87 1.37 -1.15; In 1.50 1.39 -1.78; In 0.19 -2.72 1.06; In -0.17 -1.85 -2.32; O -2.14 0.30 2.05; O -1.66 -0.25 -2.53; O 1.69 -1.60 1.99; O 2.68 1.61 -0.06; O 1.20 -2.75 -1.00; O -0.22 2.52 -1.92; O 1.27 -0.33 -2.93; O -1.92 -2.43 1.09; O -1.77 2.99 0.34; O 0.21 2.42 2.52", "its_own_atoms'_wavenumbers_cm⁻¹": [242, 190, 149], "formation_energy_eV": {"r²SCAN": 0.6, "HSE06": 0.99, "DD-PBE0": 1.33, "HISS": 1.64, "HSE06, relaxed": 1.02}, "of_which_the_images'_correction_in_r²SCAN_eV": 0.02, "to_add_for_a_free_energy_eV": {"against": "1 bar of Cl₂ and 0.2 bar of O₂"}}, {"charge": "−1", "starting_structures": "38, of which 38 shared their charge with a band, or had no bond to hold it", "no_form": "r²SCAN found none here, and the hybrids weren't tried."}], "levels_from_the_conduction_edge_eV": "None was found: in r²SCAN no form kept further electrons at the defect, so there it's probably a shallow donor.", "formation_energy_of_this_site's_bare_vacancy,_before_any_settling_elsewhere,_by_charge_eV": {"+2": {"r²SCAN": 3.08, "HSE06": 3.23, "DD-PBE0": 3.94, "HISS": 4.36, "HSE06, relaxed": 3.31}, "0": {"r²SCAN": 3.95, "HSE06": 3.7, "DD-PBE0": 3.74, "HISS": 4.18, "HSE06, relaxed": 3.68}}, "energy_of_filling_it_from_½Cl₂,_with_electrons_at_the_conduction_edge_eV": {"from charge 0 to +1": {"r²SCAN": -3.35, "HSE06": -2.71, "DD-PBE0": -2.41, "HISS": -2.53, "HSE06, relaxed": -2.66}, "from charge +2 to +1": {"r²SCAN": -2.48, "HSE06": -2.24, "DD-PBE0": -2.61, "HISS": -2.72, "HSE06, relaxed": -2.29}}, "if_it_parts_into_that_vacancy_and_a_distant_ion": {"added_ions_compared_in_this_cell": 1, "formation_energy_of_the_lowest_at_−1_eV": {"r²SCAN": -0.4, "HSE06": -0.18, "DD-PBE0": -0.54, "HISS": -0.56, "HSE06, relaxed": -0.24}, "its_sum_with_the_neutral_vacancy's_eV": {"r²SCAN": 3.55, "HSE06": 3.52, "DD-PBE0": 3.19, "HISS": 3.62, "HSE06, relaxed": 3.45}, "level_(+1/−1)_with_that_sum,_from_the_conduction_edge_eV": {"r²SCAN": 1.48, "HSE06": 1.26, "DD-PBE0": 0.93, "HISS": 0.99, "HSE06, relaxed": 1.21}}, "notes": ["At charge +1, this is the form into which it settled while its hops were searched, 0.18 eV under the first search's lowest in r²SCAN. ", "At charge +1, the film doesn't go back once the defect is undone, but in r²SCAN stays 0.06 eV over where it began."], "note_on_the_runs": "A run of rough relaxations has up to four, with the time of all and the steps of the longest.", "run_times": ["rough r²SCAN relaxations of a search, in our DFT code, 29 runs (168 atoms): 99 to 2,786 s each on 4 vCPUs (AMD EPYC, Intel Xeon).", "relaxations with a learned potential, and not DFT (168 atoms): 7 s on one shared H100.", "r²SCAN relaxation and single point, in our DFT code, 5 runs (168 atoms): 227 to 768 s each on 8 vCPUs (AMD EPYC, Intel Xeon).", "single points in HSE06, DD-PBE0, HISS, with the search for lower states, in our DFT code, 2 runs (168 atoms): 40 to 75 s each on one H100.", "HSE06 relaxation and single point, in our DFT code, 2 runs (168 atoms): 23 to 27 s each on one H100.", "r²SCAN force constants by finite differences, in our DFT code, 3 runs (168 atoms): 233 to 503 s each on 8 vCPUs (AMD EPYC, Intel Xeon).", "the molecule Cl₂ in each method, with its modes, in our DFT code (2 atoms): 277 s on 8 vCPUs (Intel Xeon).", "the molecule O₂ in each method, in our DFT code (2 atoms): 46 s on one H200.", "rough r²SCAN relaxations of a search, in our DFT code (168 atoms): 49 s on 8 vCPUs (AMD EPYC).", "single points in HSE06, DD-PBE0, HISS, with the search for lower states, in our DFT code (168 atoms): 42 s on one H200.", "HSE06 relaxation and single point, in our DFT code (168 atoms): 29 s on one H200.", "single points in r²SCAN, HSE06, DD-PBE0, HISS, with the search for lower states, in our DFT code (168 atoms): 120 s on one H200.", "single points in HSE06, with the search for lower states, in our DFT code (168 atoms): 41 s on one H200."]}